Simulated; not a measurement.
{"formula": "TiNi6Zn5", "space_group": "P2/m", "property": "electric field gradients and quadrupole couplings", "method": {"name": "r²SCAN", "program": "our DFT code", "known_error": "In our tests on 74 crystals, 83 quadrupole couplings of various elements lay typically 10% from the measured ones, and within 25% four times in five, though small ones can be far off."}, "notes": ["The gradients are for atoms at rest. Vzz is the tensor's principal value of largest size. A coupling is the size of eQVzz/h, for the isotope's tabulated quadrupole moment Q (Stone, IAEA, INDC(NDS)-0833, 2021). A site's number counts its element's sites in the structure's order."], "caution": "Some of these results are doubtful; see the notes after them.", "values": {"sites": {"Ti": {"Vzz_1e21_V_per_m2": -0.67, "asymmetry": 0.97, "isotope": "49Ti", "quadrupole_coupling_size_MHz": 3.99, "highest_NQR_line_MHz": 0.77}, "Ni1": {"Vzz_1e21_V_per_m2": 3.2, "asymmetry": 0.69, "isotope": "61Ni", "quadrupole_coupling_size_MHz": 12.5, "highest_NQR_line_MHz": 6.76}, "Ni2": {"Vzz_1e21_V_per_m2": 3.22, "asymmetry": 0.26, "isotope": "61Ni", "quadrupole_coupling_size_MHz": 12.6, "highest_NQR_line_MHz": 6.39}, "Zn1": {"Vzz_1e21_V_per_m2": 1.45, "asymmetry": 0.63, "Vzz_axis": "towards a neighbouring Zn", "isotope": "67Zn", "quadrupole_coupling_size_MHz": 4.28, "highest_NQR_line_MHz": 1.2}, "Zn2": {"Vzz_1e21_V_per_m2": -1.7, "asymmetry": 0.59, "Vzz_axis": "at 48° to its shortest bond (to Ni)", "isotope": "67Zn", "quadrupole_coupling_size_MHz": 5.01, "highest_NQR_line_MHz": 1.42}, "Zn3": {"Vzz_1e21_V_per_m2": -1.55, "asymmetry": 0.41, "Vzz_axis": "at 50° to its shortest bond (to Ni)", "isotope": "67Zn", "quadrupole_coupling_size_MHz": 4.57, "highest_NQR_line_MHz": 1.33}}}, "structure": {"cell": {"a": 4.237, "b": 5.377, "c": 6.281, "beta": 97.91}, "sites": [["Ti", "1a", 0, 0, 0], ["Ni", "2j", 0.5, 0.2521, 0], ["Ni", "4o", 0.1531, 0.2522, 0.3334], ["Zn", "1b", 0, 0.5, 0], ["Zn", "2m", 0.3492, 0, 0.6655], ["Zn", "2n", 0.3448, 0.5, 0.6693]], "relaxed_in": "r²SCAN", "starting_structure": "a calculated one from the Alexandria database"}, "ground_state": {"method": "r²SCAN", "program": "our DFT code", "energy_above_hull_meV_per_atom": 10, "magnetic_order": "none"}, "notes_on_the_results": {"notes": ["The gradient at Ni1 and Ni2 is less sure than the known error says. In our repeats of gradients over 0.3 × 10²¹ V/m² that passed our other checks, our DFT code's and VASP's sizes differed by over a quarter at 17 of 48 sites of Ni and 12 of 44 of Ir, against 4% of all others.", "At Ti, Ni1 and Ni2, a coarser mesh of k-points may change the gradient by up to a quarter, or by 0.04 × 10²¹ V/m² where it is small.", "Where the asymmetry is near 1, Vzz's sign and axis say little."]}, "run_times": {"this_property": ["Our DFT code, r²SCAN single point with electric field gradients, 2 runs (12 atoms): 17 s (600 k-points) and 41 s (1,350 k-points) on 16 vCPUs (AMD EPYC)."]}}